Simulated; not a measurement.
{"formula": "TaNb2Pd", "space_group": "Cmmm", "property": "optical response and colour of a metal", "method": {"name": "r²SCAN", "program": "dft", "known_error": "In our tests on 21 metals, its reflectance near 633 nm missed the measured one by 4 percentage points in the median, but by 19 to 28 in copper, TiN and AuAl₂, and in an earlier test by 38 in VN."}, "notes": ["The spectrum is that of independent particles, without local fields or spin–orbit coupling. The free electrons' damping isn't calculated, but taken as 0.1 eV. The transitions between bands are smeared by 0.1 eV, and their lifetimes, which would smooth peaks and dips, are left out.", "A reflectance is a flat surface's at normal incidence, and the colour is that of its mirror reflection in daylight. They and ε are means over polarisations. The film is free-standing and has that mean ε, and the sunlight is AM1.5G. The sphere is far smaller than the wavelength, and a value for a range is a mean over photon energy.", "The lowest plasmon is taken as the first energy at which ε₁ rises through zero with an ε₂ under 2, or under 5 if that zero is sharp. The strongest peak of energy loss can lie far higher. Over 8 eV ε₁ often grazes zero, so the plasmon can be many eV wide, and another zero could have counted. Its energy hasn't been tested against measurement."], "values": {"unscreened_plasma_energy_of_free_electrons_eV": 5.85, "least_unscreened_plasma_energy_over_polarisations_eV": 4.68, "polarisation_of_plasmon_and_onset": "along a", "lowest_plasmon_eV": 13.02, "interband_onset_eV": null, "reflectance_percent": {"450 nm": 56, "550 nm": 63, "633 nm": 67, "650 nm": 66}, "permittivity_at_633_nm": {"ε1": -10, "ε2": 30}, "interband_ε2": {"0.5 eV": 70, "0.75 eV": 67, "1 eV": 58, "1.25 eV": 46, "1.5 eV": 37, "2 eV": 28, "3 eV": 16, "5 eV": 14}, "plasmonic_quality_−ε1/ε2_at_633_nm": 0.35, "colour_CIELAB": {"L*": 84, "a*": 1, "b*": 7, "C*": 7}, "sunlight_absorbed_by_an_opaque_piece_percent": 33, "daylight_through_a_10_nm_film_percent": 18, "width_of_hyperbolic_range_eV": 0.0, "absorption_of_a_small_sphere_in_water_um2_per_um3": {"400 to 700 nm": 13, "700 to 1350 nm": 3.3}, "mean_interband_ε2_from_800_to_2500_nm": 55}, "structure": {"cell": {"a": 3.428, "b": 4.427, "c": 9.016}, "sites": [["Ta", "2a", 0, 0, 0], ["Nb", "4l", 0, 0.5, 0.2591], ["Pd", "2d", 0, 0, 0.5]], "relaxed_in": "r²SCAN", "starting_structure": "a calculated one, made by putting other elements into a structure from the Materials Project or the Crystallography Open Database and relaxing it with the learned potential PET-OMat"}, "ground_state": {"method": "r²SCAN", "program": "dft", "energy_above_hull_meV_per_atom": 27, "magnetic_order": "none"}, "notes_on_the_results": {"notes": ["The free electrons' plasma energy is 5.85 eV (7.0 along a, 5.7 along b and 4.7 along c). The plasmon is given for light polarised along a, where the crystal conducts best. With the transitions between bands, the lowest plasmon lies at 13.02 eV, where that polarisation's ε₁ rises through zero and ε₂, with the free electrons' part, is 1.8.", "For light polarised along a, the ε₂ of the transitions between bands is already over 1 at 0.3 eV, the lowest energy that is looked at, so no onset is given. A clear window, in which it stays under 1 just above the plasmon, is looked for only where the plasmon lies under 5 eV.", "At 633 nm, depending on the polarisation, it reflects 66% along a, 66% along b and 68% along c, a contrast of 3 points by the unrounded values.", "The absorption of a small sphere of it in water has no strong, clear peak between 0.5 and 5 eV, but rises to 39 μm² per μm³ by 5 eV. The sphere's plasmon needs ε₁ near −3.5 and a small ε₂.", "From 3.16 eV to 4.23 eV, ε₁ is negative for one polarisation and positive for another, and that is the widest of several such stretches. But to count as hyperbolic it has to be larger in size than ε₂ in both, and no such range is 0.05 eV wide. Within that stretch it comes nearest at 3.48 eV, where ε is −2.2 + 14i along a, −2.5 + 16i along b and 1.7 + 13i along c."]}, "run_times": {"this_property": ["r²SCAN single point with independent-particle optics (4 atoms, 1,024 k-points, 41 empty bands, k·p interpolation between the k-points): 5.2 min on 4 vCPUs (AMD EPYC)."]}}